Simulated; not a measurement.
{"title": "On bare bixbyite In₂O₃(111), one In atom takes 3 CH₃COO", "sort": "removal by an acid", "process": "A model of a step in thermal atomic layer etching. Materials and reagents are varied systematically, so this pair needn't be a known or workable etch.", "surface": "bare bixbyite In₂O₃(111). The reacting atom is one of the top In atoms, chosen for its low coordination. It starts with 5 O as neighbours.", "notation": "Each energy is that of its equation's right side less the left, so it's negative where energy is released. What isn't in square brackets is a gas.", "series": [{"series": "On oxides, a metal atom takes 3 CH₃COO", "what_changes": "the surface", "here": "bare bixbyite In₂O₃(111)"}, {"series": "On the (111) face of a bixbyite oxide, a metal atom takes 3 CH₃COO", "what_changes": "the compound", "here": "In₂O₃"}, {"series": "On bare bixbyite In₂O₃(111), one In atom takes 3 of an anionic ligand", "what_changes": "the ligand", "here": "CH₃COO"}, {"series": "On bare bixbyite In₂O₃(111), one In atom takes one CH₃COO after another", "what_changes": "their number", "here": 3}, {"series": "On oxides, a metal atom takes as many CH₃COO as its valence", "what_changes": "the surface", "here": "bare bixbyite In₂O₃(111)"}], "method": {"slab": "The slab was cut from the bulk crystal, with 3 trilayers, of which the lowest is held. Its back is bare and relaxed. For this record DFT relaxed all but the 40 held atoms of the slab's 120 (In₄₈O₇₂), in a periodic cell of 14.32 by 14.32 Å at 120° (1.78 nm²) that is 27.5 Å high.", "dft": "Plane-wave PAW DFT in our DFT code, with a cutoff of 570 eV (around which the plane waves fade out), the Γ point alone, Gaussian smearing of 0.02 eV and a dipole correction. Each gas is one molecule in a box, at the same cutoff. Structures were converged on r²SCAN+rVV10's own forces, to 0.03 eV/Å unless a doubt says otherwise, by our optimiser, in which a learned potential only chooses the next point. Each energy is then a single point with a search for lower electronic states, magnetic ones included. The values in HSE06-D3(BJ), rev-vdW-DF2, RPBE and ωB97M-V are such single points on r²SCAN+rVV10's structures, and not those methods' own minima or saddles. RPBE has no dispersion term, so can put a state that dispersion binds, as it does a large adsorbed molecule, far too high.", "search": "Each changed surface was searched with the potential PET-MAD-S 1.6, learned from r²SCAN without spin, with D3(BJ) added, in 480 relaxations from random starts, short hot dynamics, ligands placed anew, hops of anions and hops of protons. Only forms in which every ligand is whole and bonded to the reacting atom, and no other metal atom has moved by over 1.6 Å, were counted. Those counts include a deeper search, from new starts and with more moves of anions, for the surface with 2 CH₃COO on its In atom and 2 H on its O atoms, the surface with 3 CH₃COO on its In atom and 3 H on its O atoms and the surface without its In atom and with 3 H in its place. For the surface with 2 CH₃COO on its In atom and 2 H on its O atoms, DFT also relaxed a form that was found from another start. The vacancy was also searched without the limit on moves, which gained 0.1 eV at most. More starts were then made from these states' forms and their relatives' (with other ligands, or more or fewer, on this slab or a like one), and most were first relaxed and ranked with a second learned potential. Such a start led DFT to the given form of [the surface with 2 CH₃COO on its In atom and 2 H on its O atoms] and [the surface with 3 CH₃COO on its In atom and 3 H on its O atoms]. This record's counts and times leave out that ranking, and the starts that weren't kept. Molecules' shapes and spins were searched with the learned potential OrbMol-v2. DFT relaxed the lowest one or few of each, and its own lowest is given. A lower form may exist.", "crystal": "The bulk crystal is In₂O₃ in the space group Ia-3, relaxed in r²SCAN+rVV10, with a 3×3×3 mesh of k-points."}, "known_errors": ["This sort missed our check against whether acetylacetone etches oxide powders continuously, a little or not at all, which tests only an order. Over 9 cases, the energy of an atom's whole removal from one flat face in r²SCAN+rVV10 put 7 of 20 like pairs (35%) in the measured order, where the mark was 75% and chance gives 50%. So these energies alone don't tell which oxides an acid etches. No other acid was tested. Split afterwards, 4 of 6 pairs of one valence were right, but only 3 of the other 14. The likely reason is that these energies lack the entropy of the gas that is used up, and so favour a metal that takes more ligands.", "A search with twice the effort and another seed led DFT to a form of one of the changed surfaces over 0.1 eV lower in 11 of 46 repeated cases (by up to 1.33 eV). Those repeats were made without any deeper search. On halides, slabs with 1.5 to 2.1 times the atoms changed 12 cases' energies by 0.076 eV on average (2.1% of their mean size), and by at most 0.22. VASP, on the same structures and where it found the same total moments, changed 26 cases' energies by 0.035 eV on average (1.3% of their mean size), and by at most 0.18. A finer k-mesh changed 24 cases' energies by 0.007 eV on average (0.2% of their mean size), and by at most 0.08.", "With two or more ligands on the atom, one search alone can miss a far lower form. ", "Molecules and crystals passed our check of the changes between like cases, against measured or tabulated enthalpies, which include the vibrations that these energies lack. r²SCAN+rVV10's mean errors, with their shares of the enthalpies' mean size, were 0.17 eV (5%) for 19 sublimations of halides, 0.10 eV (9%) for 13 gaseous dimers and adducts, 0.31 eV (33%) for 9 gas reactions that each exchange two to four F for Cl (half of it from InF₃ alone) and 0.33 eV (35%) for 4 reactions that form gaseous acetylacetonates. In the first two groups its values mostly lie above the enthalpies. On r²SCAN+rVV10's structures the four shares were 4, 8, 50 and 52% in HSE06-D3(BJ); 11, 10, 39 and 46% in rev-vdW-DF2; 43, 42, 41 and 53% in RPBE; 4, 5, 35 and 24% in ωB97M-V.", "Energies are electronic ones, extrapolated to no smearing, with no zero-point, thermal or entropy terms and no spin–orbit coupling. They hold for this slab and coverage, and the slab's size wasn't varied for this case.", "These are differences between minima. No barrier was calculated, nor any decomposition of the ligands, and each gas is the one written molecule, though some would condense or form larger ones."], "values": [{"quantity": "energy to take up the last ligand from its acid", "definition": "[the surface with 2 CH₃COO on its In atom and 2 H on its O atoms] + CH₃COOH → [the surface with 3 CH₃COO on its In atom and 3 H on its O atoms]", "eV": {"r²SCAN+rVV10": -1.34, "HSE06-D3(BJ)": -1.17, "rev-vdW-DF2": -0.94, "RPBE": 0.06, "ωB97M-V": -1.37}, "agreement": "The 4 methods with dispersion agree on the sign, and span 0.43 eV, or 32% of r²SCAN+rVV10's value. RPBE, without dispersion, has the opposite sign to r²SCAN+rVV10."}, {"quantity": "energy for the atom to leave with its ligands", "definition": "[the surface with 3 CH₃COO on its In atom and 3 H on its O atoms] → [the surface without its In atom and with 3 H in its place] + In(CH₃COO)₃", "eV": {"r²SCAN+rVV10": 4.4, "HSE06-D3(BJ)": 4.16, "rev-vdW-DF2": 3.32, "ωB97M-V": 4.66}}, {"quantity": "energy of the whole removal from this site", "definition": "[the starting surface] + 3 CH₃COOH → [the surface without its In atom and with 3 H in its place] + In(CH₃COO)₃", "eV": {"r²SCAN+rVV10": -1.02, "HSE06-D3(BJ)": -0.8, "rev-vdW-DF2": -0.84, "RPBE": -0.74, "ωB97M-V": -0.91}, "agreement": "The 4 methods with dispersion agree on the sign, and span 0.22 eV, or 22% of r²SCAN+rVV10's value. RPBE, without dispersion, has the same sign as r²SCAN+rVV10."}, {"quantity": "energy of the whole removal from the bulk crystal", "definition": "[one In atom's share of the bulk crystal] + 3 CH₃COOH → In(CH₃COO)₃ + 1.5 H₂O", "eV": {"r²SCAN+rVV10": 0.21, "HSE06-D3(BJ)": 0.34, "rev-vdW-DF2": 0.08, "RPBE": -0.43, "ωB97M-V": 0.27}, "agreement": "The 4 methods with dispersion agree on the sign, and span 0.26 eV, or 124% of r²SCAN+rVV10's value. RPBE, without dispersion, has the opposite sign to r²SCAN+rVV10."}], "notes": ["In the search for the surface with 2 CH₃COO on its In atom and 2 H on its O atoms, the learned potential met a form 0.63 eV below the given one, in which a ligand was no longer bonded to the reacting atom, and which DFT didn't calculate. That form was passed over, so the state may be metastable.", "With 2 CH₃COO, 1 of the surface's own O has changed site. That state's energy includes this, on which the methods can differ much.", "In the search for the surface with 3 CH₃COO on its In atom and 3 H on its O atoms, the learned potential met a form 1.01 eV below the given one, in which a ligand was no longer bonded to the reacting atom, and which DFT didn't calculate. That form was passed over, so the state may be metastable.", "With 3 CH₃COO, 2 of the surface's own O have changed site. That state's energy includes this, on which the methods can differ much."], "states": {"about": "All of these are r²SCAN+rVV10's, unless a key names another method. An atom's number is its place in the cell, and a bonded neighbour is any atom within about 1.3 times the sum of the covalent radii. A slab's gap and edges are those of the whole thin slab at its k-points, surface states and underside included, so they aren't the material's own. Where a molecule has no bound empty level, its LUMO is a state of its box. The dipole is the whole cell's, and is positive where its positive end is on top. Numbers differ from state to state. Positions are those of the reacting atom, its ligands and their bonded neighbours, or of the atoms around a vacancy, with the vacuum along +z.", "each": [{"state": "the starting surface", "formula": "In₄₈O₇₂", "bonded_neighbours_Å": {"In107": "O116 2.10, O78 2.13, O109 2.13, O110 2.15, O89 2.30"}, "bonds_that_tie_it_to_the_surface_Å": {"In107": [2.1, 2.13, 2.13, 2.15, 2.3]}, "bader_charges_e": {"In107": 1.91}, "gap_eV": {"r²SCAN+rVV10": 1.42, "HSE06-D3(BJ)": 2.39}, "band_edges_from_the_vacuum_eV": {"r²SCAN+rVV10": {"highest_filled": -6.51, "lowest_empty": -5.09}, "HSE06-D3(BJ)": {"highest_filled": -7.19, "lowest_empty": -4.8}}, "dipole_e_Å": 0.0, "positions_Å": "O78 5.51 3.12 10.99; O89 3.23 4.23 12.35; In107 5.17 3.21 13.09; O109 6.97 2.15 13.48; O110 5.53 5.29 13.48; O116 3.66 1.83 13.58"}, {"state": "the surface with 2 CH₃COO on its In atom and 2 H on its O atoms", "formula": "In₄₈C₄H₈O₇₆", "other_starts_relaxed_by_dft_lie_higher_by_eV": [0.23, 0.73, 0.73], "bonded_neighbours_Å": {"In107": "O110 2.08, O109 2.11, O78 2.17, O123 2.23, O89 2.26, O133 2.41", "H121": "O116 0.96", "H122": "O119 0.96"}, "bonds_that_tie_it_to_the_surface_Å": {"In107": [2.08, 2.11, 2.17, 2.26]}, "ligands'_bonds_to_metal_atoms_Å": ["CH₃COO: O123–In107 2.23, O126–In102 2.19", "CH₃COO: O130–In105 2.22, O133–In93 2.28, O133–In105 2.59, O133–In107 2.41"], "rise_from_its_starting_place_Å": 0.09, "bader_charges_e": {"In107": 1.97, "O123": -1.26, "O126": -1.27, "O130": -1.24, "O133": -1.3, "sum over the ligands": -1.41}, "gap_eV": {"r²SCAN+rVV10": 1.48, "HSE06-D3(BJ)": 2.46}, "dipole_e_Å": 0.67}, {"state": "the surface with 3 CH₃COO on its In atom and 3 H on its O atoms", "formula": "In₄₈C₆H₁₂O₇₈", "other_starts_relaxed_by_dft_lie_higher_by_eV": [0.43, 0.47, 0.48, 0.54], "bonded_neighbours_Å": {"In107": "O110 2.05, O78 2.11, O89 2.16, O124 2.23, O141 2.25, O134 2.33", "H121": "O116 0.96", "H122": "O119 0.96", "H123": "O109 0.96"}, "bonds_that_tie_it_to_the_surface_Å": {"In107": [2.05, 2.11, 2.16]}, "ligands'_bonds_to_metal_atoms_Å": ["CH₃COO: O124–In107 2.23, O127–In102 2.22", "CH₃COO: O131–In105 2.22, O134–In93 2.35, O134–In107 2.33", "CH₃COO: O138–In99 2.27, O141–In106 2.31, O141–In107 2.25"], "rise_from_its_starting_place_Å": 0.06, "bader_charges_e": {"In107": 1.99, "O124": -1.27, "O127": -1.27, "O131": -1.24, "O134": -1.3, "O138": -1.23, "O141": -1.29, "sum over the ligands": -2.14}, "gap_eV": {"r²SCAN+rVV10": 1.49, "HSE06-D3(BJ)": 2.47}, "band_edges_from_the_vacuum_eV": {"r²SCAN+rVV10": {"highest_filled": -5.43, "lowest_empty": -3.94}, "HSE06-D3(BJ)": {"highest_filled": -6.14, "lowest_empty": -3.67}}, "dipole_e_Å": 1.05, "positions_Å": "O78 5.56 3.09 11.14; O89 3.22 4.12 12.36; In93 3.35 -0.30 12.72; In99 7.32 -0.27 13.01; In102 3.56 6.34 12.97; In105 1.70 2.86 13.01; In106 9.16 3.08 13.00; In107 5.16 3.58 13.15; O109 9.20 -1.16 14.14; O110 5.53 5.59 13.28; O116 10.31 8.17 14.31; O119 -0.13 2.01 14.02; H121 10.31 8.11 15.27; H122 -0.11 2.02 14.98; H123 9.14 -1.23 15.10; O124 4.64 3.91 15.29; C125 3.76 4.74 15.69; C126 3.54 4.83 17.17; O127 3.06 5.49 14.95; H128 4.09 5.70 17.54; H129 3.90 3.95 17.69; H130 2.48 5.00 17.38; O131 2.34 2.32 15.06; C132 3.40 1.67 14.96; C133 3.94 0.88 16.10; O134 4.04 1.64 13.83; H135 4.67 1.50 16.62; H136 3.14 0.62 16.79; H137 4.46 0.00 15.72; O138 7.20 0.76 15.03; C139 7.21 2.00 15.02; C140 7.45 2.79 16.26; O141 7.08 2.67 13.90; H142 8.33 3.42 16.12; H143 6.61 3.47 16.40; H144 7.58 2.14 17.12"}, {"state": "CH₃COOH", "formula": "C₂H₄O₂", "bonded_neighbours_Å": {"H1": "O2 0.97"}, "bader_charges_e": {"H1": 0.59, "O5": -1.23}}, {"state": "the surface without its In atom and with 3 H in its place", "formula": "In₄₇H₃O₇₂", "other_starts_relaxed_by_dft_lie_higher_by_eV": [0.07, 0.17], "bonded_neighbours_Å": {"H120": "O108 1.00", "H121": "O109 0.97", "H122": "O115 0.96", "O108": "H120 1.00, In106 2.19, In99 2.20", "O78": "In60 2.15, In55 2.18, In63 2.21", "O89": "In102 2.10, In105 2.11, In63 2.19", "O109": "H121 0.97, In104 2.14, In102 2.18", "O115": "H122 0.96, In93 2.16, In105 2.16"}, "gap_eV": {"r²SCAN+rVV10": 1.46, "HSE06-D3(BJ)": 2.44}, "dipole_e_Å": 0.03, "positions_Å": "O78 5.58 3.09 11.04; O89 3.15 4.25 12.43; O108 6.95 2.18 13.29; O109 5.50 5.57 13.58; O115 3.37 1.67 13.91; H120 6.40 2.57 12.55; H121 5.46 4.63 13.36; H122 4.22 2.13 13.91"}, {"state": "In(CH₃COO)₃", "formula": "InC₆H₉O₆", "bonded_neighbours_Å": {"In1": "O19 2.20, O12 2.20, O5 2.20, O2 2.20, O9 2.20, O16 2.20, C10 2.54, C3 2.54, C17 2.54"}, "bader_charges_e": {"In1": 1.96, "O2": -1.23, "O5": -1.23, "O9": -1.23, "O12": -1.23, "O16": -1.23, "O19": -1.23}, "homo_lumo_gap_eV": {"r²SCAN+rVV10": 5.8, "HSE06-D3(BJ)": 6.89}, "positions_Å": "In1 9.77 9.23 9.37; O2 9.95 11.20 8.41; C3 11.21 11.04 8.32; C4 12.06 12.12 7.73; O5 11.75 9.98 8.75; H6 12.93 11.69 7.23; H7 11.48 12.75 7.06; H8 12.43 12.74 8.55; O9 7.68 8.73 8.93; C10 8.05 7.99 7.97; C11 7.04 7.24 7.16; O12 9.29 7.88 7.70; H13 6.94 6.24 7.60; H14 6.07 7.73 7.20; H15 7.39 7.12 6.14; O16 10.33 7.79 10.93; C17 10.06 8.65 11.83; C18 10.26 8.33 13.27; O19 9.64 9.80 11.48; H20 11.23 8.75 13.58; H21 10.28 7.26 13.43; H22 9.49 8.81 13.87"}, {"state": "H₂O", "formula": "H₂O", "bonded_neighbours_Å": {"H1": "O2 0.96"}, "bader_charges_e": {"H1": 0.57, "O2": -1.14}}]}, "run_times": ["r²SCAN+rVV10 relaxation in our DFT code, with the learned potential PET-MAD choosing the steps, 17 runs (120 to 144 atoms): 43 to 423 s each on 16 vCPUs (AMD EPYC, AMD EPYC 9755, Intel Xeon).", "r²SCAN+rVV10 single point in our DFT code, with a search for lower electronic states, 17 runs (120 to 144 atoms): 70 to 393 s each on 16 vCPUs (AMD EPYC, AMD EPYC 9755, Intel Xeon).", "search for low forms with the learned potential PET-MAD and D3(BJ), 9 runs (122 to 144 atoms): 1,105 to 3,227 s each on 16 vCPUs (AMD EPYC, Intel Xeon).", "search for low forms with the learned potential PET-MAD and D3(BJ), 2 runs (120 to 122 atoms): 1,525 to 2,192 s each on 32 vCPUs (AMD EPYC).", "rev-vdW-DF2 single point in our DFT code, with a search for lower electronic states, 5 runs (120 to 144 atoms): 56 to 164 s each on 16 vCPUs (AMD EPYC, AMD EPYC 9755).", "RPBE single point in our DFT code, with a search for lower electronic states, 5 runs (120 to 144 atoms): 35 to 129 s each on 16 vCPUs (AMD EPYC, AMD EPYC 9755).", "HSE06-D3(BJ) single point in our DFT code, with a search for lower electronic states, 4 runs (120 to 144 atoms): 15 to 20 s each on one H100.", "ωB97M-V single point in our DFT code, with a search for lower electronic states, 2 runs (120 to 122 atoms): 31 to 50 s each on one H200.", "ωB97M-V single point in our DFT code, with a search for lower electronic states, 3 runs (122 to 144 atoms): 39 to 47 s each on one H100.", "search for a molecule's low forms with the learned potential OrbMol-v2, 3 runs (3 to 22 atoms): 8 to 89 s each on 8 vCPUs (AMD EPYC, Intel Xeon).", "r²SCAN+rVV10 relaxation of a molecule in our DFT code, with the learned potential OrbMol-v2 choosing the steps, 3 runs (3 to 22 atoms): 14 to 65 s each on 16 vCPUs (AMD EPYC, Intel Xeon).", "r²SCAN+rVV10 single point of a molecule in our DFT code, with a search for lower electronic states, 2 runs (3 to 8 atoms): 32 to 40 s each on 8 vCPUs (AMD EPYC).", "rev-vdW-DF2 single point of a molecule in our DFT code, with a search for lower electronic states, 2 runs (3 to 8 atoms): 18 to 25 s each on 8 vCPUs (AMD EPYC).", "RPBE single point of a molecule in our DFT code, with a search for lower electronic states, 2 runs (3 to 8 atoms): 11 to 12 s each on 8 vCPUs (AMD EPYC).", "HSE06-D3(BJ) single point of a molecule in our DFT code, with a search for lower electronic states, 2 runs (3 to 8 atoms): 20 to 28 s each on 8 vCPUs (AMD EPYC).", "ωB97M-V single point of a molecule in our DFT code, with a search for lower electronic states, 2 runs (3 to 8 atoms): 66 to 117 s each on 8 vCPUs (AMD EPYC).", "HSE06-D3(BJ) single point in our DFT code, with a search for lower electronic states (122 atoms): 17 s on one H200.", "r²SCAN+rVV10 single point of a molecule in our DFT code, with a search for lower electronic states (22 atoms): 99 s on 16 vCPUs (AMD EPYC 9755).", "rev-vdW-DF2 single point of a molecule in our DFT code, with a search for lower electronic states (22 atoms): 35 s on 16 vCPUs (AMD EPYC).", "RPBE single point of a molecule in our DFT code, with a search for lower electronic states (22 atoms): 22 s on 16 vCPUs (Intel Xeon).", "HSE06-D3(BJ) single point of a molecule in our DFT code, with a search for lower electronic states (22 atoms): 102 s on 16 vCPUs (AMD EPYC).", "ωB97M-V single point of a molecule in our DFT code, with a search for lower electronic states (22 atoms): 155 s on 16 vCPUs (AMD EPYC).", "r²SCAN+rVV10 single point of the bulk crystal in our DFT code, with a search for lower electronic states (40 atoms): 20 s on 16 vCPUs (AMD EPYC).", "rev-vdW-DF2 single point of the bulk crystal in our DFT code, with a search for lower electronic states (40 atoms): 20 s on 16 vCPUs (Intel Xeon).", "RPBE single point of the bulk crystal in our DFT code, with a search for lower electronic states (40 atoms): 14 s on 16 vCPUs (Intel Xeon).", "HSE06-D3(BJ) single point of the bulk crystal in our DFT code, with a search for lower electronic states (40 atoms): 23 s on one H100.", "ωB97M-V single point of the bulk crystal in our DFT code, with a search for lower electronic states (40 atoms): 45 s on one H200."]}